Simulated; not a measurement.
{"formula": "TaV2Te6", "space_group": "C2/m", "property": "magnetic ordering temperature, exchange couplings and magnons", "method": {"name": "r²SCAN linear response, with a classical Monte Carlo", "program": "The DFT code and UppASD 6.0.2"}, "notes": ["These values belong to the calculated collinear order, which may well not be the real one, and another order would have others.", "The spins are turned slightly, with all the electrons free to relax, and the energy is mapped on E = −Σ J e·e over pairs of unit vectors, so a positive J favours parallel spins.", "The Curie–Weiss temperature is much rougher than an ordering temperature, and can have the wrong sign where couplings compete.", "A coupling's neighbours are the number of such pairs that an atom of its first site has, on average.", "The values leave out spin–orbit coupling.", "The remaining notes are on the crystal's structure and ground state.", "r²SCAN+rVV10 can give a metal moments that are too large, or that the real one lacks, and can choose the wrong order."], "caution": "Some of these results are doubtful; see the notes after them.", "structure": {"cell": {"a": 14.685, "b": 3.653, "c": 9.296, "beta": 108.41}, "sites": [["Ta", "2a", 0, 0, 0], ["V", "4i", 0.3485, 0, 0.6849], ["Te", "4i", 0.0153, 0, 0.3081], ["Te", "4i", 0.2984, 0, 0.3727], ["Te", "4i", 0.3539, 0, 0.978]], "relaxed_in": "r²SCAN+rVV10", "starting_structure": "a calculated one, made by putting other elements into a structure from the Materials Project or the Crystallography Open Database and relaxing it with the learned potential PET-OMat"}, "values": {"neel_temperature_K": null, "mean_field_temperature_K": 454, "curie_weiss_temperature_K": 279, "model_keeps_the_order": true, "magnon_bandwidth_meV": 187, "fastest_magnon_speed_km_per_s": 36, "mean_spins_with_what_they_induce_μB": {"V": 1.68}, "chief_couplings": [{"pair": "V–V", "distance_Å": 3.65, "neighbours": 2, "spins": "parallel", "J_meV": 19.5}, {"pair": "V–V", "distance_Å": 4.15, "neighbours": 2, "spins": "parallel", "J_meV": 21.3}, {"pair": "V–V", "distance_Å": 6.14, "neighbours": 1, "spins": "opposed", "J_meV": -18.1}, {"pair": "V–V", "distance_Å": 6.42, "neighbours": 1, "spins": "parallel", "J_meV": 2.2}, {"pair": "V–V", "distance_Å": 6.63, "neighbours": 2, "spins": "parallel", "J_meV": 2.1}, {"pair": "V–V", "distance_Å": 7.31, "neighbours": 2, "spins": "parallel", "J_meV": 4.0}]}, "ground_state": {"method": "r²SCAN+rVV10", "program": "dft", "energy_above_hull_meV_per_atom": 59, "magnetic_order": "antiferromagnetic"}, "notes_on_the_results": {"notes": ["With all its spins parallel, the crystal lies 4.1 meV per spin above this order in r²SCAN+rVV10, which is far less than in the model. So its spins don't follow the model, and none of these values can be relied on.", "In this calculation it is a metal.", "All of one atom's couplings add up to: V +117 meV. In such a sum each counts as positive where it favours this order. The model fades them out between 12 and 24 Å, and each sum is of the faded ones, though the chief couplings are given whole. In the model, parallel spins lie 23 meV per spin above this order, with the structure held.", "This order isn't quite stable in the model, but cooling it in UppASD finds nothing that is lower by a thousandth of its energy.", "In a classical Monte Carlo (UppASD) it orders at 275 K, against 454 K in mean field. In two directions or three the order has next to no stiffness against a slow twist, since its couplings are weak there, or cancel. The Monte Carlo's figure then rests on what little holds the order together, and on the shape of the sample that was simulated, so it isn't given as a value. Whether and where the real crystal orders would also depend on quantum fluctuations and on the anisotropy, which is left out.", "The magnons are from linear spin-wave theory without anisotropy. The long waves' speed in the slowest direction couldn't be settled. The higher magnons would be broadened by the electrons' spin flips.", "The response is on a k-mesh of 225 points, with a smearing of 0.1 eV.", "A metal's distant couplings converge slowly. In our test on 142 metals of up to 16 atoms, by the force theorem, a k-mesh 1.5 times as fine, with the couplings faded out by 36 Å, changed the mean-field temperature by a median 1%. It changed those stiffnesses and magnon speeds that we would give as values by a median 3%, and one in ten by over 14%, and it reversed the order's stability against small turns in 9 of the metals."]}, "run_times": {"this_property": ["r²SCAN single point (18 atoms, 40 k-points, spin-polarised, light settings): 9 s on 16 vCPUs (AMD EPYC).", "r²SCAN single point with exchange couplings (18 atoms, 225 k-points, spin-polarised): 11 min on 16 vCPUs (Intel Xeon).", "UppASD, classical Heisenberg Monte Carlo temperature scan with the model's ground state and spin waves (4 spins and 996 couplings per cell, supercells of some thousands of spins): 6.3 min on 2 vCPUs (AMD EPYC).", "Together these used 3.1 vCPU-hours."]}}